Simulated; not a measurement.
{"formula": "CuNiCr2O8", "space_group": "C2/m", "property": "surface energy and band edges", "of": {"face": "(1 1 2)", "termination": "O, with 2 O at 0.18 Å, O at 0.39 Å and Cr at 0.48 Å beneath it as cut"}, "method": {"name": "r²SCAN+U (U = 2.4 eV on Ni and 1 eV on Cr) on a slab, with HSE06 for the band edges that are marked so", "program": "dft", "known_error": "Magnets with a gap are untested, and on ten faces of other crystals ionisation energies were on average 0.8 eV too low in r²SCAN and 0.4 eV off in HSE06, and up to 1.7 and 1.1 too low. No slab in those tests had a U."}, "notes": ["The slab was started in the crystal's magnetic order, and no other was tried at the face.", "The moments are sizes, for each element's outermost atoms, however deep those lie. Each is within a sphere whose radius is about 0.4 of its atom's shortest bond, so a change in that bond at the face changes the value by that alone.", "The cut breaks 3.7 Cr–O (1.63 Å), 3.7 Cu–O (2.14 Å) and 3.7 Ni–O (2.05 Å) bonds per nm², for the two new faces together.", "With a U, the d or f electrons at a face may have several states, and no other was sought.", "The slab is bare and stoichiometric. A learned potential (PET-OMat) chose its cut and starting positions, from which r²SCAN+U relaxed it, with its middle held. A reconstruction may have been missed.", "The remaining notes are on the crystal's structure and ground state.", "r²SCAN binds monovalent Cu in oxides too weakly against divalent Cu and the metal, by about 0.1 eV for each Cu atom in our test against measurement. So it makes Cu₂O unstable against CuO and Cu, though the real one is stable.", "r²SCAN+U can choose the wrong magnetic order, or give one to a crystal that really has none."], "caution": "Some of these results are doubtful; see the notes after them.", "structure": {"cell": {"a": 8.109, "b": 5.484, "c": 6.305, "beta": 92.02}, "sites": [["Cu", "2a", 0, 0, 0], ["Ni", "2c", 0, 0, 0.5], ["Cr", "4i", 0.354, 0, 0.2566], ["O", "4i", 0.2321, 0, 0.0448], ["O", "4i", 0.244, 0, 0.4637], ["O", "8j", 0.0282, 0.2486, 0.7424]], "relaxed_in": "r²SCAN+U (U = 2.4 eV on Ni and 1 eV on Cr)", "starting_structure": "a calculated one, made by putting other elements into a structure from the Materials Project or the Crystallography Open Database and relaxing it with the learned potential PET-OMat", "slab": {"atoms": 168, "thickness_A": 18.0, "surface_cell": {"a": 9.79, "b": 11.8, "gamma": 108.9}}}, "values": {"surface_energy_J_per_m2": 0.5, "ionisation_energy_eV": 7.25, "electron_affinity_eV": 6.72, "ionisation_energy_hse06_eV": 8.35, "electron_affinity_hse06_eV": 5.83, "tensile_surface_stress_averaged_over_directions_N_per_m": 1.0, "outer_atoms_move_out_from_slab_middle_A": {"O": 1.07}, "moment_within_spheres_of_topmost_atoms_μB": {"Ni": 1.64, "Cu": 0.61}, "their_moment_within_spheres_in_the_crystal_μB": {"Ni": 1.65, "Cu": 0.65}}, "ground_state": {"method": "r²SCAN+U", "program": "dft", "energy_above_hull_meV_per_atom": 2, "magnetic_order": "antiferromagnetic", "kind_of_order_is_decided_in_this_method": false}, "notes_on_the_results": {"notes": ["Relaxing forms new Cr–O bonds of 1.57 Å in place of severed ones.", "It moves O atoms by up to 2.9 Å, so the values are of a face that has rearranged, and may no longer end as it was cut.", "The surface stress isn't converged with thickness: a thinner slab gives 0.8 N/m.", "Another cut of this face gives 0.5 J/m².", "The remaining notes are on the crystal's structure and ground state.", "The magnetic order is undecided, since the lowest states are too close to rank with confidence.", "The gap depends on the order: in r²SCAN+U and on the same k-points, another state, with a net moment of 1.0 μB per formula unit, has a gap that is 0.10 eV narrower.", "The crystal has moments on Cu, which has no U, and in our tests on such compounds the gap in r²SCAN+U was typically a third of HSE06's."]}, "run_times": {"this_property": ["The learned potential PET-OMat, first guess at the structure, which DFT may not use (24 atoms): 10 s on 4 vCPUs (AMD EPYC).", "The learned potential PET-OMat, screening and relaxations of candidate slabs, 4 runs: from 2.9 min (at most 96 atoms, 1 face) to 15 min (at most 96 atoms, 12 faces) on 16 vCPUs (AMD EPYC), summing to 28 min.", "r²SCAN+U relaxation in a fixed cell, 5 runs (spin-polarised, cell with vacuum): from 31 min (120 atoms, 6 k-points, 5 steps) to 2.1 h (168 atoms, 6 k-points, 8 steps) on 32 vCPUs, summing to 6.1 h.", "r²SCAN+U relaxation in a fixed cell, 3 runs (spin-polarised, cell with vacuum): from 17 min (48 atoms, 20 k-points, 5 steps) to 49 min (72 atoms, 20 k-points, 6 steps) on 16 vCPUs (AMD EPYC), summing to 89 min.", "r²SCAN+U single point, 5 runs (spin-polarised, cell with vacuum): from 10 min (120 atoms, 15 k-points) to 34 min (168 atoms, 9 k-points) on 32 vCPUs, summing to 94 min.", "r²SCAN+U single point, 10 runs (spin-polarised): from 60 s (24 atoms, 150 k-points) to 37 min (72 atoms, 30 k-points, cell with vacuum) on 16 vCPUs, summing to 2.1 h.", "r²SCAN+U single point with band energies, out of memory (168 atoms, 9 k-points, bands at 14 k-points, spin-polarised, cell with vacuum): 46 min on 32 vCPUs (Intel Xeon).", "HSE06 single point with band energies (24 atoms, 24 k-points, bands at 1 k-point, spin-polarised): 4.0 min on 16 vCPUs (AMD EPYC).", "r²SCAN+U single point with band energies (24 atoms, 24 k-points, bands at 1 k-point, spin-polarised): 62 s on 4 vCPUs (AMD EPYC).", "r²SCAN+U single point with band energies, 2 runs (spin-polarised, cell with vacuum): 11 min (120 atoms, 15 k-points, bands at 17 k-points) and 37 min (168 atoms, 9 k-points, bands at 14 k-points) on 32 vCPUs (AMD EPYC).", "r²SCAN+U single point with band energies, 2 runs (spin-polarised): 45 s (24 atoms, 72 k-points, bands at 1 k-point) and 43 min (72 atoms, 30 k-points, bands at 22 k-points, cell with vacuum) on 16 vCPUs.", "HSE06 single point, with its SCF unconverged, 2 runs (120 atoms, 4 k-points, spin-polarised, cell with vacuum): 42 to 86 min each on 32 vCPUs.", "HSE06 single point, 3 runs (spin-polarised, cell with vacuum): from 86 min (72 atoms, 6 k-points) to 4.8 h (120 atoms, 4 k-points) on 32 vCPUs, summing to 9.1 h.", "HSE06 single point (48 atoms, 9 k-points, spin-polarised, cell with vacuum): 39 min on 16 vCPUs (AMD EPYC).", "Together these used 742 vCPU-hours.", "These runs were for 4 cuts of its faces together."]}}